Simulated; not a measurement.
{"formula": "Sc2Ir3Al9", "space_group": "Cmcm", "property": "relaxed structure and formation energy", "method": {"name": "r²SCAN", "program": "dft", "known_error": "On alloys and other crystals with few anions or none in our tests, it missed measured formation enthalpies by 0.05 eV per atom and volumes by 1.5% on average. Its competing phases and elements may have used any of our builds. Put on one zero, their energies agreed within 0.13 meV per atom in nine of ten, but about one magnetic run in fifty ended in another state."}, "notes": ["A learned potential took the relaxation's first steps, and DFT finished it. No distortion of lower symmetry was looked for, except any that an order of spins or orbitals brings, so the crystal may be unstable against one.", "The values with spin–orbit coupling rest on a further run, with no atom moved. All the others leave it out.", "The hull is built from a list of measured and predicted phases of these elements, in the same method. Most of those were relaxed by a learned potential and then loosely by DFT, which in a few left the potential's cell as it was.", "In our tests the cohesive energies of 22 transition metals missed by 0.4 eV per atom on average, and a compound carries its elements' errors in proportion.", "The states at the Fermi level are averaged over about 0.1 eV.", "A label such as Ir1 counts that element's sites, in the structure's order.", "The formation energy is relative to hcp Sc (ferromagnetic in r²SCAN, unlike the real metal; the moments lower that metal by about 40 meV per Sc atom), fcc Ir and fcc Al.", "Our list of phases has no other structure of this formula, so none was compared."], "values": {"formation_energy_eV_per_atom": -0.897, "energy_above_hull_meV_per_atom": 0, "cohesive_energy_eV_per_atom": 5.31, "band_gap_eV": 0.0, "states_at_fermi_level_per_eV_per_atom": 0.33, "unenhanced_sommerfeld_coefficient_mJ_per_K2_per_mol_of_atoms": 0.78, "density_g_per_cm3": 6.8, "volume_Å3_per_atom": 15.87, "magnetic_order": "none", "formation_energy_with_spin_orbit_eV_per_atom": -0.891, "band_gap_with_spin_orbit_eV": 0.0, "states_at_fermi_level_with_spin_orbit_per_eV_per_atom": 0.32, "dimensions_of_bonding": 3, "is_polar": false, "nearest_neighbours_Å": {"Ir–Al": 2.5, "Sc–Al": 2.97}, "neighbours": {"Sc": "11 Al at 2.97 to 3.10 Å and 6 Ir (2 at 3.35, 2 at 3.39 and 2 at 3.40 Å)", "Ir1 and Ir2": "8 Al at 2.50 to 2.60 Å and 4 Sc at 3.35 to 3.40 Å", "Al1 and Al3": "2 Ir at 2.50 Å, 6 Al at 2.71 to 2.80 Å and 2 Sc at 2.98 to 3.10 Å", "Al2": "3 Ir (1 at 2.53 and 2 at 2.60 Å), 5 Al (1 at 2.72, 2 at 2.77 and 2 at 2.80 Å) and 2 Sc at 3.01 Å", "Al4": "3 Ir (1 at 2.50, 1 at 2.58 and 1 at 2.59 Å), 6 Al (5 at 2.71 to 2.86 and 1 at 3.23 Å) and 3 Sc (1 at 2.97, 1 at 2.99 and 1 at 3.02 Å)"}, "lowest_mixture_of_other_formulas": [{"formula": "Sc6Ir7Al16", "space_group": "Fm-3m", "share_of_atoms": 0.452, "formation_energy_eV_per_atom": -0.948, "structure_is_from": "the Materials Project"}, {"formula": "ScIrAl5", "space_group": "P4/mmm", "share_of_atoms": 0.346, "formation_energy_eV_per_atom": -0.688, "structure_is_from": "OQMD"}, {"formula": "Ir8Al21", "space_group": "I4_1/a", "share_of_atoms": 0.203, "formation_energy_eV_per_atom": -0.795, "structure_is_by_analogy": true}], "energy_above_that_mixture_meV_per_atom": -70}, "structure": {"cell": {"a": 12.848, "b": 7.461, "c": 9.272}, "sites": [["Sc", "8g", 0.1616, 0.1665, 0.25], ["Ir", "4a", 0, 0, 0], ["Ir", "8e", 0.3277, 0, 0], ["Al", "4c", 0, 0.8745, 0.25], ["Al", "8f", 0, 0.3316, 0.0567], ["Al", "8g", 0.1063, 0.554, 0.25], ["Al", "16h", 0.168, 0.1669, 0.5758]], "relaxed_in": "r²SCAN", "before_relaxation": {"source": "a guess, made by putting other elements into another crystal's structure, and relaxing or resizing it with learned potentials", "space_group": "Cmcm", "cell": {"a": 12.87, "b": 7.462, "c": 9.281}, "sites": [["Sc", "8g", 0.1635, 0.1657, 0.25], ["Ir", "4a", 0, 0, 0], ["Ir", "8e", 0.3275, 0, 0], ["Al", "4c", 0, 0.8766, 0.25], ["Al", "8f", 0, 0.3324, 0.0587], ["Al", "8g", 0.1066, 0.5544, 0.25], ["Al", "16h", 0.1672, 0.1674, 0.5747]]}}, "notes_on_the_results": {"notes": ["The relaxed crystal is itself among the listed phases, one built by analogy with a form of Tm₂Ir₃Al₉.", "No lower state came from starting with parallel or opposed spins."]}, "run_times": {"relaxation_and_ground_state": ["The learned potential PET-MAD, first guess at the structure, which DFT may not use (28 atoms): 14 s on 4 vCPUs (AMD EPYC).", "r²SCAN single point (28 atoms, 3×3×3 k-mesh, spin-polarised): 27 s on 4 vCPUs (AMD EPYC).", "r²SCAN single point, 10 runs: from 6 s (28 atoms, 72 k-points, light settings) to 33 s (56 atoms, 36 k-points, spin-polarised, light settings) on 16 vCPUs (AMD EPYC), summing to 2.9 min.", "r²SCAN relaxation (28 atoms, 96 k-points, 5 steps): 15 s on 16 vCPUs (AMD EPYC).", "r²SCAN single point with band energies (28 atoms, 135 k-points, bands at 106 k-points): 24 s on 16 vCPUs (AMD EPYC).", "r²SCAN single point with density of states (28 atoms, 48 k-points, 384-point k-mesh for the density of states): 18 s on 16 vCPUs (AMD EPYC).", "r²SCAN+SOC single point with density of states (28 atoms, 48 k-points, 384-point k-mesh for the density of states): 61 s on 16 vCPUs (AMD EPYC).", "Together these used 81 vCPU-minutes."]}}